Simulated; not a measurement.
{"formula": "Rb2TiCl6", "space_group": "Fm-3m", "property": "band gap under pressure", "method": {"name": "r²SCAN+rVV10, from cells of slightly less and more volume with the shape and atoms relaxed, at 0 K", "program": "dft", "known_error": "In our tests of r²SCAN on nine mostly stiff crystals without moments, the gap's dE/d ln V was on average 1.0 eV from the measured one and its dE/dP 7 meV per GPa, though a soft crystal's error per GPa can be many times that."}, "notes": ["The remaining notes are on the crystal's structure and ground state.", "The gap of a halide in r²SCAN+rVV10 is typically 25 to 35% too narrow, by our tests."], "caution": "Some of these results are doubtful; see the notes after them.", "values": {"gap_slope_with_pressure_meV_per_GPa": -36.2, "gap_slope_with_log_volume_eV": 0.68, "least_direct_gap_slope_with_log_volume_eV": 0.62, "hydrostatic_bulk_modulus_GPa": 18.9}, "structure": {"cell": {"a": 9.847}, "sites": [["Rb", "8c", 0.25, 0.25, 0.25], ["Ti", "4a", 0, 0, 0], ["Cl", "24e", 0.2384, 0, 0]], "relaxed_in": "r²SCAN+rVV10", "starting_structure": "a measured one from the Crystallography Open Database"}, "ground_state": {"method": "r²SCAN+rVV10", "program": "dft", "energy_above_hull_meV_per_atom": 0, "band_gap_eV": 2.4, "magnetic_order": "none"}, "notes_on_the_results": {"notes": ["With 2% less and more volume (steps of 0.02 in ln V), and the shape and atoms relaxed, the pressure changes by +0.41 and −0.35 GPa, which is a bulk modulus of 18.9 GPa.", "The r²SCAN+rVV10 gap changes by −14 meV when squeezed and by +14 meV when stretched, so dE/d ln V is 0.68 eV and dE/dP is −36.2 meV per GPa.", "The least direct gap changes by −12 meV when squeezed and by +13 meV when stretched, so its dE/d ln V is 0.62 eV and its dE/dP is −32.7 meV per GPa.", "A slope of under 1 eV in the volume is within the method's error, so even its sign is unsure."]}, "run_times": {"this_property": ["r²SCAN+rVV10 relaxation in a fixed cell, 3 runs (9 atoms, 6×6×6 k-mesh): from 6 s (2 steps) to 9 s (3 steps) on 16 vCPUs (AMD EPYC), summing to 21 s.", "r²SCAN+rVV10 single point with band energies, 3 runs (9 atoms, 4×4×4 k-mesh): from 8 s (bands at 8 k-points) to 12 s (bands at 22 k-points) on 4 vCPUs (AMD EPYC), summing to 31 s.", "Together these used 7.7 vCPU-minutes."]}}